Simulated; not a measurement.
{"formula": "CuHg2AlSe4", "space_group": "I-4", "property": "vacancy", "of": {"defect": "Se vacancy", "ends_as": "Hg on Se's site beside a vacancy of Hg", "charge": 0}, "method": {"name": "r²SCAN+rVV10 supercell, relaxed in a fixed cell", "program": "dft", "known_error": "In 25 pure metals the vacancy's energy was 0.3 eV from the measured one on average and up to 1.1 eV off, and five vacancies other than O's in compounds with a gap were 0.2 to 1.1 eV too low; no alloy or metallic compound was checked, and of magnetic compounds only two oxides, whose O vacancies were 0.3 and 0.9 eV too high."}, "notes": ["It is in a supercell of 64 atoms that repeats every 11.8 Å.", "In the compound the chemical potential of Se is at most its element's, and wherever it is lower, the vacancy costs less by as much.", "Only the neutral defect was calculated, though in a crystal with a gap a charged one may cost less.", "The values leave out spin–orbit coupling.", "The remaining notes are on the crystal's structure and ground state.", "r²SCAN+rVV10 puts Cu's and Ag's filled d levels too high, so such a compound's gap is typically 0.6 to 1.1 eV too narrow, and can close."], "caution": "Some of these results are doubtful; see the notes after them.", "structure": {"cell": {"a": 5.887, "c": 11.466}, "sites": [["Cu", "2a", 0, 0, 0], ["Hg", "2b", 0, 0, 0.5], ["Hg", "2c", 0, 0.5, 0.25], ["Al", "2d", 0, 0.5, 0.75], ["Se", "8g", 0.21, 0.2506, 0.8758]], "relaxed_in": "r²SCAN+rVV10", "starting_structure": "a calculated one from the Alexandria database"}, "values": {"formation_energy_with_its_atom_put_in_its_element_eV": 2.1, "the_same_with_no_atom_moved_eV": 3.35, "element_as": "trigonal Se (space group P3_121)", "change_of_net_moment_muB": 0.0}, "ground_state": {"method": "r²SCAN+rVV10", "program": "dft", "energy_above_hull_meV_per_atom": 7, "magnetic_order": "none"}, "notes_on_the_results": {"notes": ["In the unrelaxed cell, electrons or holes crowd the bands, for which our own rough estimate has taken 0.42 eV off. Without such corrections, relaxing gains 1.67 eV.", "Relaxing moves the nearest atoms: 1 Cu by 0.36 Å outwards; 1 Al by 0.20 Å outwards; 2 Hg by between 2.21 Å inwards and 0.38 Å outwards. One Hg atom moves into the empty site and leaves its own, so the defect is an antisite beside a vacancy of Hg. The distances that shorten by 0.4 Å or more, to under 3.6 Å, are 1 Cu–Hg from 4.11 to 2.78 Å, 1 Al–Hg from 4.16 to 2.73 Å and 1 Hg–Hg from 4.11 to 3.36 Å.", "The crystal's gap in r²SCAN+rVV10 is 0.15 eV, and the vacancy leaves no level deep in it, and no free electrons or holes. Its filled levels lie in the valence band or near it, so any electrons that it frees lie that low, which doesn't rule out a deep donor.", "A learned potential (PET-OMat) gave DFT its first guess. It also pushed the atoms around this vacancy to look for other minima, and the lowest that it reached in that way led DFT to the same energy as another starting structure. From the undistorted crystal, DFT reached the same energy."]}, "run_times": {"this_property": ["The learned potential PET-OMat, relaxations of a supercell with a vacancy (63 atoms, 1 defect position): 36 s on 16 vCPUs (Intel Xeon).", "r²SCAN+rVV10 relaxation in a fixed cell, 3 runs (9 k-points): from 98 s (64 atoms, 7 steps) to 3.4 min (63 atoms, 15 steps) on 16 vCPUs (AMD EPYC), summing to 7.0 min.", "r²SCAN+rVV10 relaxation in a fixed cell (63 atoms, 9 k-points, 15 steps): 11 s on one H100 GPU.", "r²SCAN+rVV10 single point, 5 runs (63 atoms): from 87 s to 2.0 min (both of those: 9 k-points, spin-polarised) on 16 vCPUs (AMD EPYC), summing to 8.9 min.", "r²SCAN+rVV10 single point, 4 runs: from 9 s (8 atoms, 72 k-points) to 4.0 min (63 atoms, 9 k-points, spin-polarised) on 4 vCPUs, summing to 11 min.", "Together these used 5.1 vCPU-hours and 11 s of an H100.", "Its runs, timed or not, include those on the perfect crystal, but not any shared ones behind its element's energy."]}}